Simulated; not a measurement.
{"formula": "Cu3V4Te8", "space_group": "R3m", "property": "band gap", "method": {"name": "HSE06, without phonons or spin–orbit coupling", "program": "dft", "known_error": "In our tests HSE06 left no gap in two magnets that are measured to have one of about 1 eV or more."}, "notes": ["The calculation keeps the crystal's symmetry, so it could miss a gap that needs orbitals or charges to order, or atoms to pair.", "The remaining notes are on the crystal's structure and ground state.", "r²SCAN can give a metal moments that are too large, or that the real one lacks, and can choose the wrong order."], "values": {"band_gap_eV": 0.0}, "structure": {"cell": {"a": 7.982, "c": 19.952}, "sites": [["Cu", "9b", 0.1643, 0.8357, 0], ["V", "3a", 0, 0, 0.8011], ["V", "9b", 0.1851, 0.8149, 0.1371], ["Te", "3a", 0, 0, 0.0619], ["Te", "3a", 0, 0, 0.5575], ["Te", "9b", 0.1672, 0.8328, 0.8735], ["Te", "9b", 0.1703, 0.8297, 0.3858]], "relaxed_in": "r²SCAN", "starting_structure": "a guess, made by putting other elements into another crystal's structure, and relaxing or resizing it with learned potentials"}, "ground_state": {"method": "r²SCAN", "program": "dft", "energy_above_hull_meV_per_atom": 49, "band_gap_eV": 0.0, "band_gap_with_spin_orbit_eV": 0.0, "magnetic_order": "ferromagnetic"}, "notes_on_the_results": {"notes": ["Neither spin has a gap at the Fermi level in HSE06."]}, "run_times": {"this_property": ["HSE06 single point with band energies (15 atoms, 50 k-points, bands at 6 k-points, spin-polarised): 21 min on 16 vCPUs (Intel Xeon).", "HSE06 single point with band energies (15 atoms, 50 k-points, bands at 6 k-points, spin-polarised): 7.2 min on 32 vCPUs (Intel Xeon).", "PBEsol+U single point, 2 runs (15 atoms, 2×2×2 k-mesh, spin-polarised): 8 to 15 s each on 4 vCPUs (Intel Xeon).", "PBEsol+U search for the lowest filling of the orbitals (15 atoms, 2×2×2 k-mesh, spin-polarised, light settings): 19 s on 4 vCPUs (Intel Xeon).", "Together these used 9.6 vCPU-hours."]}}